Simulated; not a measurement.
{"step": "HCO* → CO* + H*", "face": "Mo₃Si(110)", "about": "Part of a network of reactions for the thermal atomic layer deposition of Mo3Si on itself. The slab was cut from the crystal at rev-vdW-DF2's lattice (a = 4.891 Å), and is 6.7 Å thick, with its lowest 44% of atoms held and Si outermost. In rev-vdW-DF2 it had the lowest surface energy of 15 endings of 5 low-index faces that aren't polar, each in its smallest cell, at chemical potentials midway between those of the film's equilibria with its two neighbouring solids. In rev-vdW-DF2's tests of this slab with Cl, CO and an adatom, a finer k-mesh than the energies' moved an energy of adsorption by up to 0.008 eV (0.5%), a wider cell (where the site was the same) by 0.005 eV (0.3%), and more held layers by 0.05 eV (3.1%), where the percentages are of those energies' mean size.", "method": "Plane-wave PAW DFT in our DFT code. rev-vdW-DF2 made the structures and vibrations, from starts that learned potentials proposed, and r²SCAN+rVV10, optB88-vdW and RPBE are single points on those structures. optB88-vdW is close kin to rev-vdW-DF2, so their agreement shows little, and RPBE has no dispersion, so it binds large fragments too weakly. A star marks what is adsorbed. Each fragment is alone in its cell on a clean face, where a film that grows is crowded and rough. Energies are electronic, with no zero-point energy unless they say so. The slab is Mo48Si24, with its lowest 32 atoms held, in a cell of 1.35 nm² by 22.5 Å, with a dipole correction. Its k-mesh is 2×2 shifted for structures and 3×3 shifted for energies, which are extrapolated from a Gaussian smearing of 0.2 eV. Each energy had a search for lower electronic states. rev-vdW-DF2's also tested for a magnet, and the other methods have spin only where it found one. Wavenumbers are with the slab held still, so by the reduced mass the stretch of a bond to one of its atoms is too low, by up to about half where that atom is much the lighter. Reactants and products are each at their lowest found, and apart, from runs that aren't among those timed here. Atoms count as bonded within 1.22 times the sum of their covalent radii plus 0.1 Å, and hollows of different stacking aren't told apart.", "search": "The learned potential PET-MAD began 18 scans and 40 guesses with the bonds half made, and refined the lowest, which it also tried at 24 other places. Another learned potential climbed from 32 copies of the lowest tops. DFT tried 3 of the lowest paths, and a lower one may exist. Moves between sites and conformers are taken to be faster than the step. One calculator jumped between all these structures, which is the likely cause of any warning on its trajectory's energy.", "known_errors": ["Against 15 barriers of small molecules on Ru, Rh, Ir and NiAl, derived from measurements (three are those of functionals that match molecular beams, one of them RPBE), the mean absolute error was 0.41 eV (46% of the mean size) in rev-vdW-DF2, 0.50 (55%) in r²SCAN+rVV10, 0.35 (39%) in optB88-vdW and 0.16 (18%) in RPBE. On average rev-vdW-DF2 put the 7 from the gas 0.56 eV (77%) too low, the 5 splittings on the surface 0.29 eV (31%) too low and the 3 recombinations 0.28 eV (22%) too high. In rev-vdW-DF2, 29 differences between them of over 0.2 eV (0.87 on average) were 58% off, and 86% had the right sign. So rev-vdW-DF2 missed our pass mark (0.2 eV and 25%, with differences under 50% off and 85% right in sign). RPBE met it. Trends between faces are barely tested. No measured case had a halogen, a precursor or a large ligand, or was on Mo or a silicide.", "A random 162 steps were searched again on PET-MAD alone, about three times as hard and from another seed. In rev-vdW-DF2 its top was over 0.1 eV lower (about 14% of a typical barrier) in 24, and that much higher in 11. Only 10 of the lower ones were converged saddles that lead to the products, and those were at most 0.5 eV lower.", "As a test of the program alone, VASP made r²SCAN+rVV10 single points on the same structures for 1099 steps of smaller fragments without spin. Its barriers differed from our DFT code's by a mean 0.004 eV (0.6% of their mean size), and by at most 0.03."], "outcome": "The top is a saddle that was converged on DFT's forces, with a negative curvature along its mode. DFT relaxations from its two sides gave the structures before and after it. Those could stop at 0.05 eV/Å, so either may be a shelf and no true minimum. The saddle's mode hardly changes the reacting C–H distance, so it's mainly another motion, such as a turn, a slide or an approach to the slab.", "top_above_the_reactants_eV": {"rev-vdW-DF2": 0.51, "r²SCAN+rVV10": 0.55, "optB88-vdW": 0.48, "RPBE": 0.28, "range": "0.27 eV, 59% of their mean size (0.07 eV without RPBE)"}, "reaction_energy_eV": {"rev-vdW-DF2": -0.52, "r²SCAN+rVV10": -0.59, "optB88-vdW": -0.48, "RPBE": -0.69, "range": "0.21 eV, 37% of their mean size (0.11 eV without RPBE)", "signs": "agree"}, "rates": {"about": "By transition-state theory, at kT/h over the highest in free energy of the top and the two sides, with no tunnelling, diffusion or count of equivalent paths. Where two fragments meet, a constant is per site, and is to be multiplied by both coverages. The adsorbate's atoms vibrate harmonically on a rigid slab, with imaginary modes and those under 50 cm⁻¹ raised to that, which understates the entropy of what is loosely bound.", "°C": [200, 300, 400], "forward": {"rev-vdW-DF2_zero_point_change_to_the_top_eV": -0.05, "rev-vdW-DF2_prefactor_over_the_top_at_300_°C_per_s": "7.1e+13", "log10_rate_constant_per_s": {"rev-vdW-DF2": [8.9, 9.8, 10.5], "r²SCAN+rVV10": [8.5, 9.5, 10.2], "optB88-vdW": [9.2, 10.1, 10.7], "RPBE": [11.4, 11.9, 12.2], "range": [2.9, 2.4, 2.0], "range_without_RPBE": [0.7, 0.6, 0.5]}}, "backward": {"rev-vdW-DF2_zero_point_change_to_the_top_eV": 0.02, "rev-vdW-DF2_prefactor_over_the_top_at_300_°C_per_s": "9.9e+12", "log10_rate_constant_per_s": {"rev-vdW-DF2": [1.8, 3.8, 5.2], "r²SCAN+rVV10": [0.6, 2.8, 4.4], "optB88-vdW": [2.5, 4.4, 5.7], "RPBE": [2.5, 4.3, 5.7], "range": [1.9, 1.6, 1.3], "range_without_RPBE": [1.9, 1.6, 1.3]}}}, "in_rev-vdW-DF2": {"apart": {"HCO*": "C to 1 Mo and 1 Si; O to 1 Mo", "CO*": "C to 1 Mo", "H*": "H to 3 Mo"}, "along_the_path": {"before": {"eV_against_the_top_on_the_structures_mesh": -0.02, "parting_C1–H2_Å": 1.13, "bonded": "C to 1 Mo"}, "top": {"eV_against_the_top_on_the_structures_mesh": 0.0, "parting_C1–H2_Å": 1.16, "bonded": "C to 1 Mo"}, "after": {"eV_against_the_top_on_the_structures_mesh": -1.05, "parting_C1–H2_Å": 2.64, "bonded": "C to 1 Mo; H to 3 Mo"}}, "at_the_top": {"bonds_to_the_slab_Å": {"C1–Mo(s)": [2.09]}, "own_bonds_Å": {"C1–H2": 1.16, "C1–O3": 1.21}, "bader_charge_e": -0.4, "bader_charges_e": {"C1": 0.66, "H2": 0.02, "O3": -1.08}, "work_function_eV": {"clean": 4.7, "with_it": 5.13}, "d_band_centre_of_the_bonded_atoms_when_clean_eV": -0.28, "largest_move_of_a_slab_atom_Å": 0.22, "wavenumbers_cm-1": "203i 54 81 311 320 697 1101 1693 2393", "structure_Å": "C1 0.00 0.00 1.70; H2 -0.67 -0.94 1.77; O3 0.39 0.55 2.70; Mo(s) 0.01 0.01 -0.39"}}, "run_times": ["a search for a fragment's poses with the learned potential PET-MAD (75 atoms): 129 s on 16 vCPUs (AMD EPYC).", "a search for a step's saddles with the learned potential PET-MAD (75 atoms): 839 s on 16 vCPUs (Intel Xeon).", "rev-vdW-DF2 search for a saddle and its ends in our DFT code, with the learned potential PET-MAD choosing the steps, 2 runs (75 atoms): 557 to 895 s each on 16 vCPUs (AMD EPYC).", "rev-vdW-DF2 relaxation of a slab in our DFT code (72 atoms): 31 s on 16 vCPUs (AMD EPYC).", "rev-vdW-DF2 single point on a slab in our DFT code, with a search for lower electronic states, 3 runs (72 to 75 atoms): 19 to 411 s each on 16 vCPUs (AMD EPYC).", "r²SCAN+rVV10 single point on a slab in our DFT code, with a search for lower electronic states, 2 runs (72 to 75 atoms): 95 to 248 s each on 16 vCPUs (AMD EPYC).", "optB88-vdW single point on a slab in our DFT code, with a search for lower electronic states, 2 runs (72 to 75 atoms): 30 to 81 s each on 16 vCPUs (AMD EPYC).", "RPBE single point on a slab in our DFT code, with a search for lower electronic states, 2 runs (72 to 75 atoms): 39 to 70 s each on 16 vCPUs (AMD EPYC).", "searches for saddles and their ends with a learned potential, and not DFT (75 atoms): 7 s on one shared H100.", "rev-vdW-DF2 force constants of an adsorbate by finite differences in our DFT code (75 atoms): 449 s on 16 vCPUs (AMD EPYC)."]}